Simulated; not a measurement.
{"formula": "SrCeInCl6", "space_group": "P-31c", "property": "effective masses", "method": {"name": "r²SCAN+U without spin–orbit coupling or phonons, as the bare bands' conductivity masses, averaged over each edge's carriers at 300 K", "program": "The DFT code and BoltzTraP2 26.3.1"}, "notes": ["A carrier's mass is the harmonic mean over directions.", "The distance to the next band is the least at one k-point, among the states within 0.1 eV of the edge.", "A density-of-states mass is that of one band with both spins which would hold as many carriers.", "Spin–orbit coupling on its heavy atoms can change the masses markedly.", "The moments are held in their order, which a real crystal may have lost at 300 K. Another order, even of nearly the same energy, can halve or double a heavy mass.", "Values are capped at 50 mₑ. A heavier mass is only rough, and the interpolation's noise can make it far too light.", "These masses can depend strongly on the U, and with the same U two codes differed by a quarter in one of our tests. Real carriers in such a crystal may hop as small polarons, which are left out.", "The remaining notes are on the crystal's structure and ground state.", "In our tests on UO₂, CeO₂ and CeF₃, the gap in r²SCAN+U was about 1 to 3 eV too narrow (against the measured gaps in Chen and Kaltsoyannis, J. Phys. Chem. C 126, 11426, 2022; Lukens et al., Chemical Science, 2023; and Itoh et al., Journal of Luminescence, 2009).", "r²SCAN+U can choose the wrong magnetic order, or give one to a crystal that really has none."], "caution": "Some of these results are doubtful; see the notes after them.", "values": {"electron_mass_mₑ": "over 50", "electron_masses_by_direction_mₑ": {"in the ab plane": "over 50", "along c": "over 50"}, "electron_density_of_states_mass_mₑ": 32, "effective_density_of_conduction_states_at_300_K_per_cm3": 4.6e+21, "conduction_bottom_at": "M", "distance_to_the_next_conduction_band_of_its_spin_eV": 0.0, "distance_to_the_conduction_bottom_of_the_other_spin_eV": 0.83, "hole_mass_mₑ": "over 50", "hole_masses_by_direction_mₑ": {"in the ab plane": "over 50", "along c": "over 50"}, "hole_density_of_states_mass_mₑ": 23, "effective_density_of_valence_states_at_300_K_per_cm3": 2.7e+21, "valence_top_at": "Γ", "distance_to_the_next_valence_band_of_its_spin_eV": 0.0, "distance_to_the_valence_top_of_the_other_spin_eV": 0.64}, "structure": {"cell": {"a": 7.497, "c": 12.889}, "sites": [["Sr", "2c", "1/3", "2/3", 0.25], ["Ce", "2d", "2/3", "1/3", 0.25], ["In", "2b", 0, 0, 0], ["Cl", "12i", 0.0125, 0.3703, 0.6316]], "relaxed_in": "r²SCAN+U (U = 1 eV on Ce)", "starting_structure": "a calculated one from the Alexandria database"}, "ground_state": {"method": "r²SCAN+U", "program": "dft", "energy_above_hull_meV_per_atom": 61, "magnetic_order": "ferromagnetic", "kind_of_order_is_decided_in_this_method": false}, "notes_on_the_results": {"notes": ["Electrons, whose edge lies at M: 480 mₑ in the ab plane and 490 along c, with a harmonic mean of 480. Their density-of-states mass, that of one band with both spins which would hold as many carriers as all their valleys do, is 32.3 mₑ. Two bands of one spin meet at the edge, to within 5 meV. The other spin's edge lies about 0.83 eV higher.", "The valence band comes within 0.02 eV of its top at M too.", "Holes, whose edge lies at Γ: 18000 mₑ in the ab plane and 14000 along c, with a harmonic mean of 16000. Their band comes within 0.02 eV of that edge at M, where the gap counts as direct. Their density-of-states mass, that of one band with both spins which would hold as many carriers as all their valleys do, is 22.7 mₑ. At the edge's own wavevector, the next band of its spin lies 0.01 eV lower. Among the states within 0.1 eV of the edge, that vertical distance falls to zero. The other spin's edge lies about 0.64 eV lower.", "HSE06 puts a band edge in another valley, so the masses may differ from these.", "The gap of these bands, 2.15 eV, is well under HSE06's, 4.45, so their edges may be other states than the real ones, or have other shapes.", "The conduction band may be cerium's 4f, which r²SCAN misplaces.", "The interpolation failed our checks on a uniform k-mesh of 144 points, so these masses are from one of 320, with any finer points near the band edges.", "A check of the slopes at some points suggests that the interpolation makes the electrons about 9% too heavy.", "The remaining notes are on the crystal's structure and ground state.", "The magnetic order is undecided, since the lowest states are too close to rank with confidence. The spins lie 7.5 Å or more apart and hardly couple, so they would be paramagnetic at all but the lowest temperatures."], "on_the_method": {"known_error": "We have no test on magnets or on bands as narrow as its electrons' and holes', whose masses depend strongly on the functional and the U, and whose real carriers often hop as small polarons."}}, "run_times": {"this_property": ["r²SCAN+U single point with band energies, 8 runs (18 atoms, 75 k-points, spin-polarised): from 49 s (bands at 40 k-points) to 4.3 min (bands at 320 k-points) on 16 vCPUs (Intel Xeon), summing to 19 min.", "BoltzTraP2, band interpolation and Boltzmann transport, 2 runs (18 atoms, 8 bands): 4 s (24 irreducible k-points) and 4 s (40 irreducible k-points) on 4 vCPUs (AMD EPYC).", "Together these used 5.0 vCPU-hours."]}}